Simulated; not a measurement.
{"formula": "CdTeO3", "space_group": "Pnma", "property": "relaxed structure and ground state", "method": {"name": "optB86b-vdW", "program": "VASP 6.6.1", "in_general": "The crystal is relaxed with density functional theory in VASP, a plane-wave PAW code, using optB86b-vdW, a nonlocal van der Waals functional, with spin. DFT starts from a learned potential's guess (PET-MAD or PET-OMat) where that lies near the starting structure, and from the starting structure too where the guess goes far. A few collinear magnetic orders are tried wherever a moment survives, and the relaxation keeps the starting symmetry unless such an order lowers it. All this is at 0 K, for perfectly ordered crystals, without zero-point energy, spin–orbit coupling or a Hubbard U. VASP gives the energies, forces and stresses, and our own optimiser moves the atoms and the cell, with the stress corrected for the finite cutoff."}, "values": {"volume_Å3_per_atom": 14.94, "density_g_per_cm3": 6.4, "formation_energy_eV_per_atom": -1.219, "band_gap_eV": 2.61, "least_direct_gap_eV": 2.68, "magnetic_order": "none"}, "structure": {"cell": {"a": 7.42, "b": 14.52, "c": 11.091}, "sites": [["Cd", "8d", 0.0405, -0.0005, 0.2317], ["Cd", "8d", 0.2082, 0.132, 0.9821], ["Te", "4c", 0.202, 0.25, 0.2359], ["Te", "4c", 0.4247, 0.25, 0.7329], ["Te", "8d", 0.1833, 0.0872, 0.5], ["O", "4c", 0.1641, 0.25, 0.8543], ["O", "4c", 0.3574, 0.25, 0.0993], ["O", "8d", 0.005, 0.6487, 0.3353], ["O", "8d", 0.0575, 0.1523, 0.1738], ["O", "8d", 0.0916, 0.6031, 0.0807], ["O", "8d", 0.1315, 0.5222, 0.5914], ["O", "8d", 0.2295, 0.507, 0.8702]], "relaxed_in": "optB86b-vdW", "starting_structure": "a measured one from the Crystallography Open Database", "before_relaxation": {"space_group": "Pnma", "cell": {"a": 7.458, "b": 14.522, "c": 11.046}, "sites": [["Cd", "8d", 0.0352, 0.0007, 0.2329], ["Cd", "8d", 0.2169, 0.133, 0.98], ["Te", "4c", 0.1909, 0.25, 0.2336], ["Te", "4c", 0.4254, 0.25, 0.7301], ["Te", "8d", 0.194, 0.085, 0.5002], ["O", "4c", 0.16, 0.25, 0.8448], ["O", "4c", 0.3478, 0.25, 0.0982], ["O", "8d", 0.0145, 0.6492, 0.3335], ["O", "8d", 0.0596, 0.1525, 0.1743], ["O", "8d", 0.0875, 0.5951, 0.074], ["O", "8d", 0.1376, 0.5192, 0.5932], ["O", "8d", 0.2314, 0.508, 0.8686]]}}, "measured": ["Measured at 293 K: a = 7.458 Å, b = 14.522 Å and c = 11.046 Å (Poupon et al., Dalton Transactions, 2017; COD 7041643). The relaxed volume is 0.1% smaller. In the measured cell, the relaxed fractional coordinates put every atom within 0.15 Å of its measured place. One Te atom's 3 nearest O in the measured crystal lie at a mean of 1.87 Å, and in the relaxed one the same atoms lie at a mean of 1.93 Å. Either the calculation or the measurement may be at fault, since published coordinates are often much less sure than the cell."], "notes_on_the_results": {"notes": ["Relaxed CdTeO₃: space group Pnma, 80 atoms in the primitive cell, 14.94 Å³ per atom, 6.40 g/cm³", "Neighbours: Cd1 has 7 O (6 at 2.27 to 2.45 and 1 at 2.91 Å). Cd2 has 7 O at 2.25 to 2.69 Å. Te1 has 3 O (1 at 1.90 and 2 at 1.91 Å) [TeO₃ trigonal pyramid]. Te2 and Te3 have 4 O (3 at 1.91 to 2.02 and 1 at 2.36 to 2.47 Å). O1 has 2 Te at 2.02 and 2.36 Å and 2 Cd at 2.25 Å. O2, O4 and O5 have 1 Te at 1.90 to 1.91 Å and 2 Cd at 2.27 to 2.42 Å. O3 has 2 Te at 1.93 and 2.47 Å and 2 Cd at 2.45 and 2.69 Å. O6 has 1 Te at 1.92 Å and 3 Cd (1 at 2.33, 1 at 2.36 and 1 at 2.91 Å). O7 has 1 Te at 1.96 Å and 3 Cd (2 at 2.30 and 1 at 2.38 Å). The shortest Cd–Cd distance is 3.43 Å.", "Formation energy: −1.219 eV per atom, from hcp Cd (space group P6_3/mmc), trigonal Te (space group P3_121) and O₂ molecules.", "Magnetism: no moments survive from a start with parallel spins.", "Band gap (optB86b-vdW): 2.61 eV, indirect, from Γ to the zone-boundary point k = (0, 0.5, 0.5). The least direct gap is 2.68 eV, at the zone-boundary point k = (0, 0.5, 0.5). Here k is in the reciprocal axes of the conventional cell."]}, "run_times": {"this_calculation": ["The learned potential PET-MAD, first guess at the structure, which DFT may not use (80 atoms): 26 s on 4 vCPUs (AMD EPYC).", "VASP, optB86b-vdW single point, 2 runs (80 atoms): 23 min (16 k-points) and 32 min (4 k-points, spin-polarised, light settings) on 32 vCPUs.", "The learned potential PET-OMat, finite-difference Hessian to precondition DFT's relaxation (80 atoms): 25 s on 4 vCPUs (AMD EPYC).", "VASP, optB86b-vdW relaxation (80 atoms, 4 k-points, 4 steps): 24 min on 32 vCPUs (AMD EPYC).", "VASP, optB86b-vdW single point with band energies (80 atoms, 12 k-points, bands at 87 k-points): 1.8 h on 32 vCPUs (AMD EPYC).", "Together these used 100 vCPU-hours."]}}